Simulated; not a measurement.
{"formula": "Ca2CuAuN", "space_group": "P2_1/m", "property": "optical response and colour of a metal", "method": {"name": "r²SCAN", "program": "dft", "known_error": "In our tests on 21 metals, its reflectance near 633 nm missed the measured one by 4 percentage points in the median, but by 19 to 28 in copper, TiN and AuAl₂, and in an earlier test by 38 in VN."}, "notes": ["The spectrum is that of independent particles, without local fields or spin–orbit coupling. The free electrons' damping isn't calculated, but taken as 0.1 eV. The transitions between bands are smeared by 0.1 eV, and their lifetimes, which would smooth peaks and dips, are left out.", "A reflectance is a flat surface's at normal incidence, and the colour is that of its mirror reflection in daylight. They and ε are means over polarisations. The film is free-standing and has that mean ε, and the sunlight is AM1.5G. The sphere is far smaller than the wavelength, and a value for a range is a mean over photon energy. The dip is the lowest clear local minimum from 390 to 750 nm, and its place is only rough.", "r²SCAN puts the filled d bands of Cu and Au too high, so any transitions from them begin too low, in a true metal by some tenths of an eV.", "The lowest plasmon is taken as the first energy at which ε₁ rises through zero with an ε₂ under 2, or under 5 if that zero is sharp. The strongest peak of energy loss can lie far higher. Over 8 eV ε₁ often grazes zero, so the plasmon can be many eV wide, and another zero could have counted. Its energy hasn't been tested against measurement."], "values": {"unscreened_plasma_energy_of_free_electrons_eV": 3.2, "least_unscreened_plasma_energy_over_polarisations_eV": 1.13, "polarisation_of_plasmon_and_onset": "in the direction in which the crystal conducts best", "lowest_plasmon_eV": 11.32, "interband_onset_eV": null, "reflectance_percent": {"450 nm": 40, "550 nm": 39, "633 nm": 34, "650 nm": 34}, "permittivity_at_633_nm": {"ε1": 7.0, "ε2": 9.6}, "dip_in_reflectance": {"wavelength_nm": 640, "reflectance_percent": 34}, "interband_ε2": {"0.5 eV": 14, "0.75 eV": 9.3, "1 eV": 6.3, "1.25 eV": 3.9, "1.5 eV": 5.8, "2 eV": 9.8, "3 eV": 8.6, "5 eV": 5.1}, "colour_CIELAB": {"L*": 68, "a*": -3, "b*": -3, "C*": 4}, "sunlight_absorbed_by_an_opaque_piece_percent": 58, "daylight_through_a_10_nm_film_percent": 36, "width_of_hyperbolic_range_eV": 0.58, "absorption_of_a_small_sphere_in_water_um2_per_um3": {"400 to 700 nm": 18, "700 to 1350 nm": 8.7}, "mean_interband_ε2_from_800_to_2500_nm": 7.0}, "structure": {"cell": {"a": 6.781, "b": 3.745, "c": 8.115, "beta": 108.14}, "sites": [["Ca", "2e", 0.1829, 0.25, 0.3695], ["Ca", "2e", 0.1903, 0.25, 0.9669], ["Cu", "2e", 0.5419, 0.25, 0.7556], ["Au", "2e", 0.7126, 0.25, 0.3083], ["N", "2e", 0.8291, 0.25, 0.832]], "relaxed_in": "r²SCAN", "starting_structure": "a calculated one from the Alexandria database"}, "ground_state": {"method": "r²SCAN", "program": "dft", "energy_above_hull_meV_per_atom": 86, "magnetic_order": "none"}, "notes_on_the_results": {"notes": ["The free electrons' plasma energy is 3.20 eV (5.1 along b, 1.8 at 28° from a and 1.1 at 10° from c). The plasmon is given for light polarised in the direction in which the crystal conducts best. That polarisation's ε₁ first rises through zero at 1.84 eV, but with an ε₂ of 4.9 that is too damped to count as a plasmon. With such a loss a zero counts only if its width is under a fifth of its energy, and this one's width is 0.64 eV. The lowest zero that is sharp, or has little loss, is the plasmon at 11.32 eV.", "Up to 8 eV, the mean ε₂ of the transitions between bands has local peaks of 12 at 2.3 eV and 5.1 at 5.1 eV. For light polarised in the direction in which the crystal conducts best, the ε₂ of the transitions between bands is already over 1 at 0.3 eV, the lowest energy that is looked at, so no onset is given. A clear window, in which it stays under 1 just above the plasmon, is looked for only where the plasmon lies under 5 eV.", "At 633 nm, by axis, ε is 1.9 + 5.5i along b, 6.6 + 6.3i at 6° from c and 12 + 17i nearly perpendicular to the bc plane. Depending on the polarisation, the reflectance runs from 27 to 46%, a contrast of 19 points.", "Between 0.5 and 5 eV, a small sphere of it in water absorbs with its most prominent peak at 3.40 eV, where its cross-section for each volume is 53 μm² per μm³ and ε is −1.4 + 4.9i for the polarisation that absorbs most. The sphere's plasmon needs ε₁ near −3.5 and a small ε₂.", "From 0.90 eV to 1.48 eV the crystal is hyperbolic: ε₁ is negative for one polarisation and positive for another, and in both larger in size than ε₂. The loss matters least at 1.14 eV, where ε is −16 + 7.3i along b and 10 + 4.7i nearly perpendicular to the bc plane. Its lower end is set by the positive ε₁, and just beyond it ε is 6.4 + 6.5i nearly perpendicular to the bc plane. Its upper end is set by the negative ε₁, and just beyond it ε is −5.1 + 5.2i along b."]}, "run_times": {"this_property": ["r²SCAN single point with independent-particle optics (10 atoms, 320 k-points, 141 bands, k·p interpolation between the k-points): 38 s on 16 vCPUs (Intel Xeon)."]}}